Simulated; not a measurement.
{"formula": "Si2As2O7", "space_group": "P-1", "property": "band gap", "method": {"name": "HSE06, without phonons or spin–orbit coupling, but for the values that name the coupling", "program": "dft"}, "notes": ["Coordinates of k are in the reciprocal axes of the conventional cell."], "caution": "The crystal's structure or ground state is in some doubt; see the notes after the results.", "values": {"band_gap_eV": 6.02, "gap_type": "direct", "valence_top_at": "zone-boundary point k = (−0.5, 0.5, 0.5)", "conduction_bottom_at": "zone-boundary point k = (−0.5, 0.5, 0.5)", "least_direct_gap_eV": 6.02, "band_gap_with_spin_orbit_eV": 6.02}, "structure": {"cell": {"a": 7.09, "b": 7.021, "c": 12.782, "alpha": 90.12, "beta": 98.9, "gamma": 92.16}, "sites": [["Si", "2i", -0.018, 0.2951, 0.1278], ["Si", "2i", 0.2431, 0.8419, 0.6168], ["Si", "2i", 0.3637, 0.7145, 0.4023], ["Si", "2i", 0.4082, 0.8251, 0.1886], ["As", "2i", -0.0056, 0.7515, 0.1119], ["As", "2i", 0.1945, 0.2832, 0.3657], ["As", "2i", 0.2402, 0.3091, 0.6655], ["As", "2i", 0.4401, 0.7531, 0.8479], ["O", "2i", -0.0473, 0.2868, 0.3903], ["O", "2i", 0.089, 0.4881, 0.8819], ["O", "2i", 0.0706, 0.2217, 0.0257], ["O", "2i", 0.2064, 0.8352, 0.8567], ["O", "2i", 0.1998, 0.0611, 0.64], ["O", "2i", 0.1532, 0.2647, 0.2254], ["O", "2i", 0.2135, 0.5377, 0.371], ["O", "2i", 0.2421, 0.7011, 0.1127], ["O", "2i", 0.3213, 0.8281, 0.5048], ["O", "2i", 0.3401, 0.8632, 0.3033], ["O", "2i", 0.4073, 0.7534, 0.7053], ["O", "2i", 0.4, 0.2988, 0.7883], ["O", "2i", 0.4158, 0.3552, 0.5804], ["O", "2i", 0.5545, -0.0204, 0.8716]], "relaxed_in": "r²SCAN+rVV10", "starting_structure": "a calculated one from the Materials Project"}, "ground_state": {"method": "r²SCAN+rVV10", "program": "dft", "energy_above_hull_meV_per_atom": 56, "band_gap_eV": 5.04, "magnetic_order": "none"}, "notes_on_the_results": {"notes": ["Spin–orbit coupling doesn't change the gap in r²SCAN on this structure, and so is taken not to change HSE06's.", "The remaining notes are on the crystal's structure and ground state.", "The crystal's relaxation moved far from the starting structure."], "on_the_method": {"known_error": "In our tests on 19 crystals other than halides to which it gave over 6 eV, HSE06 missed the measured gap, mostly an edge of absorption, by 0.65 eV on average, and was usually too narrow."}}, "run_times": {"this_property": ["HSE06 single point with band energies (44 atoms, 12 k-points, bands at 7 k-points): 57 s on 32 vCPUs (Intel Xeon).", "r²SCAN single point, 2 runs (44 atoms): 16 s (16 k-points) and 35 s (72 k-points) on 16 vCPUs (Intel Xeon).", "r²SCAN single point with band energies, 2 runs (44 atoms, 16 k-points): 24 s (bands at 23 k-points) and 65 s (bands at 94 k-points) on 16 vCPUs (Intel Xeon).", "r²SCAN+SOC single point with band energies (44 atoms, 16 k-points, with a search for the band edges over many further k-points): 40 s on 16 vCPUs (Intel Xeon).", "Together these used 78 vCPU-minutes.", "Of these, the runs added for a study of the band edges with spin–orbit coupling (methods run: r²SCAN, r²SCAN+SOC) used 48 vCPU-minutes.", "A calculation may also rest on runs that weren't added for it."]}}